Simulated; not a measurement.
{"formula": "LuNi4B", "space_group": "P6/mmm", "property": "relaxed structure and formation energy", "method": {"name": "r²SCAN", "program": "dft", "known_error": "On alloys and other crystals with few anions or none in our tests, it missed measured formation enthalpies by 0.05 eV per atom and volumes by 1.5% on average. Its competing phases and elements may have used one too. Put on one zero, their energies agreed within 0.13 meV per atom in nine of ten, but about one magnetic run in fifty ended in another state."}, "notes": ["A learned potential took the relaxation's first steps, and DFT finished it. No distortion of lower symmetry was looked for, except any that an order of spins or orbitals brings, so the crystal may be unstable against one.", "The hull is built from a list of measured and predicted phases of these elements, in the same method. Most of those were relaxed by a learned potential and then loosely by DFT, which in a few left the potential's cell as it was.", "In our tests the cohesive energies of 22 transition metals missed by 0.4 eV per atom on average, and a compound carries its elements' errors in proportion.", "The states at the Fermi level are averaged over about 0.1 eV.", "A label such as Lu1 counts that element's sites, in the structure's order."], "caution": "Some of these results are doubtful; see the notes after them.", "structure": {"cell": {"a": 4.883, "c": 6.868}, "sites": [["Lu", "1a", 0, 0, 0], ["Lu", "1b", 0, 0, 0.5], ["Ni", "2c", "1/3", "2/3", 0], ["Ni", "6i", 0.5, 0, 0.2906], ["B", "2d", "1/3", "2/3", 0.5]], "relaxed_in": "r²SCAN", "before_relaxation": {"source": "a calculated one from the Materials Project", "space_group": "P6/mmm", "cell": {"a": 4.933, "c": 6.936}, "sites": [["Lu", "1a", 0, 0, 0], ["Lu", "1b", 0, 0, 0.5], ["Ni", "2c", "1/3", "2/3", 0], ["Ni", "6i", 0.5, 0, 0.2928], ["B", "2d", "1/3", "2/3", 0.5]]}}, "values": {"formation_energy_eV_per_atom": -0.484, "energy_above_hull_meV_per_atom": 0, "cohesive_energy_eV_per_atom": 5.34, "band_gap_eV": 0.0, "states_at_fermi_level_per_eV_per_atom": 0.39, "unenhanced_sommerfeld_coefficient_mJ_per_K2_per_mol_of_atoms": 0.91, "density_g_per_cm3": 9.85, "volume_Å3_per_atom": 11.82, "magnetic_order": "none", "dimensions_of_bonding": 3, "is_polar": false, "nearest_neighbours_Å": {"Ni–B": 2.01, "Ni–Ni": 2.44, "Lu–B": 2.82, "Lu–Ni": 2.82}, "neighbours": {"Lu1": "18 Ni (6 at 2.82 and 12 at 3.15 Å) and 2 Lu at 3.43 Å", "Lu2": "6 B at 2.82 Å, 12 Ni at 2.83 Å and 2 Lu at 3.43 Å", "Ni1": "9 Ni (6 at 2.44 and 3 at 2.82 Å) and 3 Lu at 2.82 Å", "Ni2": "2 B at 2.01 Å (89° apart), 6 Ni at 2.44 Å and 4 Lu (2 at 2.83 and 2 at 3.15 Å) [1 more Ni at 2.88 Å]", "B": "6 Ni at 2.01 Å and 3 Lu at 2.82 Å [BNi₆Lu₃ tricapped trigonal prism]"}, "lowest_mixture_of_other_formulas": [{"formula": "Lu5Ni19B6", "space_group": "P6/mmm", "share_of_atoms": 0.625, "formation_energy_eV_per_atom": -0.489, "structure_is_from": "the Materials Project"}, {"formula": "Lu3Ni13B2", "space_group": "P6/mmm", "share_of_atoms": 0.375, "formation_energy_eV_per_atom": -0.419, "structure_is_by_analogy": true}], "energy_above_that_mixture_meV_per_atom": -21}, "notes_on_the_results": {"notes": ["The formation energy is relative to hcp Lu (ferromagnetic in r²SCAN, unlike the real metal; the moments lower it by about 25 meV per atom), ferromagnetic fcc Ni and α-rhombohedral B.", "Another structure of this formula, one built by analogy with a form of NdNi₄B, in space group Imma, lies 1 meV per atom above the crystal, which counts as a tie, and has nearly the same volume.", "The relaxed crystal is itself among the listed phases, one from the Materials Project, and the Materials Project or the COD lists a sample in its space group.", "No lower state came from starting with parallel or opposed spins."]}, "run_times": {"relaxation_and_ground_state": ["r²SCAN single point, 10 runs (12 atoms): from 10 s (320 k-points, light settings) to 25 s (245 k-points, spin-polarised, light settings) on 4 vCPUs (AMD EPYC), summing to 2.6 min.", "r²SCAN single point, 4 runs (24 atoms, spin-polarised, light settings): from 13 s (147 k-points) to 30 s (192 k-points) on 16 vCPUs (AMD EPYC), summing to 97 s.", "r²SCAN relaxation, 2 runs (12 atoms): 11 s (700 k-points, 4 steps) and 12 s (384 k-points, 7 steps) on 16 vCPUs (AMD EPYC).", "r²SCAN single point with band energies (12 atoms, 384 k-points, bands at 152 k-points): 15 s on 16 vCPUs (AMD EPYC).", "Together these used 47 vCPU-minutes."]}}